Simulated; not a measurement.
{"formula": "BiCdO2Cl", "space_group": "P2_1/m", "property": "relaxed structure and ground state", "method": {"name": "revPBE", "program": "dft", "in_general": "The crystal is relaxed with density functional theory in a plane-wave PAW code, using revPBE, a GGA functional, with spin. DFT starts from a learned potential's guess (PET-MAD or PET-OMat) where that lies near the starting structure, and from the starting structure too where the guess goes far. A few collinear magnetic orders are tried wherever a moment survives, and the relaxation keeps the starting symmetry unless such an order lowers it. All this is at 0 K, for perfectly ordered crystals, without zero-point energy, spin–orbit coupling, a Hubbard U or long-range dispersion forces.", "caveats": ["Spin–orbit coupling, which is left out, may narrow this gap. In our tests on 266 insulators with bismuth, pooled over methods from PBE and r²SCAN to hybrids and G₀W₀, it took 0.45 eV off the gap in the median, and up to 1.7."]}, "caution": "Some of these results are doubtful; see the notes after them.", "structure": {"cell": {"a": 6.766, "b": 4.302, "c": 7.736, "beta": 90.11}, "sites": [["Bi", "2e", 0.1786, 0.25, 0.3844], ["Cd", "2e", 0.1261, 0.25, 0.8714], ["O", "2e", 0.952, 0.25, 0.5967], ["O", "2e", 1.0106, 0.25, 0.1471], ["Cl", "2e", 0.4739, 0.25, 0.7577]], "relaxed_in": "revPBE", "starting_structure": "a measured one from the Crystallography Open Database", "before_relaxation": {"space_group": "P2_1/m", "cell": {"a": 6.059, "b": 4.14, "c": 7.588, "beta": 101.53}, "sites": [["Bi", "2e", 0.1899, 0.25, 0.4046], ["Cd", "2e", 0.1637, 0.25, 0.9092], ["O", "2e", 0.945, 0.25, 0.6], ["O", "2e", 0.987, 0.25, 0.136], ["Cl", "2e", 0.536, 0.25, 0.8182]]}}, "values": {"volume_Å3_per_atom": 22.52, "density_g_per_cm3": 5.73, "formation_energy_eV_per_atom": -1.112, "band_gap_eV": 2.82, "least_direct_gap_eV": 2.82, "magnetic_order": "none"}, "measured": ["Measured at 293 K: a = 6.059 Å, b = 4.140 Å, c = 7.588 Å and β = 101.53° (Kirik et al., Acta Crystallographica C, 2001; COD 2012362). The relaxed volume is 20.7% larger. In the measured cell, the relaxed fractional coordinates put every atom within 0.54 Å of its measured place."], "notes_on_the_results": {"notes": ["Relaxed BiCdO₂Cl: space group P2_1/m, 10 atoms in the primitive cell, 22.52 Å³ per atom, 5.73 g/cm³", "Neighbours: Bi has 4 O (1 at 2.16, 1 at 2.25 and 2 at 2.33 Å) and 2 Cl at 3.37 Å [1 more Cl at 3.51 Å]. Cd has 4 O (1 at 2.27, 2 at 2.35 and 1 at 2.43 Å) and 1 Cl at 2.51 Å [distorted CdO₄Cl square pyramid]. O1 has 3 Bi (1 at 2.25 and 2 at 2.33 Å) and 1 Cd at 2.43 Å. O2 has 1 Bi at 2.16 Å and 3 Cd (1 at 2.27 and 2 at 2.35 Å). Cl has 1 Cd at 2.51 Å and 2 Bi at 3.37 Å. The shortest Cd–Cd distance is 3.39 Å, Bi–Cd 3.57 Å and Bi–Bi 3.70 Å.", "The strongest bonds, judged by their lengths, form layers, and the shortest contact between those is Bi–Cl at 3.37 Å.", "DFT ends in this structure from a learned potential's guess, which lay near the starting structure.", "Formation energy: −1.112 eV per atom, from rhombohedral Bi (space group R-3m), hcp Cd (space group P6_3/mmc), O₂ molecules and Cl₂ molecules.", "Magnetism: no moments survive from a start with parallel spins.", "Band gap (revPBE): 2.82 eV, direct, at the zone-boundary point k = (0.5, 0, 0). Spin–orbit coupling, which is left out, may narrow this gap. In our tests on 266 insulators with bismuth, pooled over methods from PBE and r²SCAN to hybrids and G₀W₀, it took 0.45 eV off the gap in the median, and up to 1.7. Here k is in the reciprocal axes of the conventional cell."], "on_the_method": {"caveats": ["Its layers, chains or molecules are all but unbound in this functional, so its volume probably depends on where the relaxation stopped."]}}, "run_times": {"this_calculation": ["revPBE single point (10 atoms, 48 k-points, spin-polarised): 8 s on 4 vCPUs (Intel Xeon).", "revPBE relaxation, 2 runs (10 atoms, 48 k-points): 14 s (2 steps) and 19 s (11 steps) on 4 vCPUs (Intel Xeon).", "revPBE relaxation (10 atoms, 168 k-points, 2 steps): 5 s on 16 vCPUs (AMD EPYC).", "revPBE single point with band energies, 2 runs (10 atoms, 48 k-points): 9 s (bands at 40 k-points) and 13 s (bands at 96 k-points) on 4 vCPUs.", "Together these used 5.5 vCPU-minutes."]}}